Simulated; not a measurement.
{"formula": "NaAuF4", "space_group": "I4/mcm", "property": "refractive index and optical absorption", "method": {"name": "r²SCAN by independent particles, moved to HSE06's gap, without excitons, local fields, phonons or spin–orbit coupling", "program": "dft", "known_error": "In our tests on 54 crystals with direct gaps over 1.2 eV, it missed the refractive index measured below the gap by 3% on average, while Abbe numbers were about a quarter too high, and absorption near the edge was often only half the measured."}, "notes": ["If p, d or f levels of Au form a band edge, spin–orbit coupling mixes them, which can brighten a weak or forbidden transition, though not one that parity forbids.", "If this gap lies between the filled and the empty d levels of Au, excitations within that shell can absorb light far below it.", "The onsets share the error of HSE06's gap. In our one test on a compound with trivalent Cu, Ag or Au, the mixed-valent AgO, HSE06's gap was a few tenths of an eV narrower than the measured one, though it often overstates other metals' gaps between d levels.", "Coordinates of k are in the reciprocal axes of the conventional cell.", "The remaining notes are on the crystal's structure and ground state.", "In our tests on compounds of Rh, Ir, Pd, Pt or Au with oxygen or a halogen, the gap in r²SCAN was typically 30 to 50% narrower than HSE06's, which may itself be too wide."], "caution": "The crystal's structure or ground state is in some doubt; see the notes after the results.", "values": {"refractive_index_at_long_wavelengths": 1.63, "electronic_permittivity": 2.65, "refractive_index_at_589_nm": 1.65, "refractive_index_at_589_nm_by_polarisation": {"across c": 1.61, "along c": 1.73}, "birefringence_at_long_wavelengths": 0.109, "birefringence_at_589_nm": 0.118, "abbe_number": 41, "onset_of_direct_absorption_at_1_per_μm_eV": 4.6, "onset_above_band_gap_eV": 0.36, "onset_of_direct_absorption_at_10_per_μm_eV": 6.37, "direct_absorption_at_589_nm_per_μm": 0, "efficiency_of_an_ideal_solar_cell_0.5_μm_thick_by_direct_absorption_percent": 0.0}, "structure": {"cell": {"a": 5.614, "c": 10.438}, "sites": [["Na", "4a", 0, 0, 0.25], ["Au", "4d", 0, 0.5, 0], ["F", "16l", 0.1736, 0.6736, 0.1305]], "relaxed_in": "r²SCAN", "starting_structure": "a measured one from the Crystallography Open Database"}, "ground_state": {"method": "r²SCAN", "program": "dft", "energy_above_hull_meV_per_atom": 0, "magnetic_order": "none"}, "notes_on_the_results": {"notes": ["Every transition is moved up by 1.64 eV, which makes the least direct gap 4.24 eV, as in HSE06. That is also its band gap.", "The transition across r²SCAN's least direct gap, at the zone-boundary point k = (0.5, 0.5, 0), is forbidden or nearly so: its Kane energy 2|p|²/m is under 0.01 eV. No transition at that point up to 3.0 eV higher has a mean Kane energy of 1 eV.", "Direct absorption that is under 1 per μm, but can still matter in a thick piece, begins at the least direct gap of 4.24 eV.", "The polarisations' onsets lie close together: their spread, from where one reaches 1 per μm to where all do, is 0.05 eV.", "Up to 11 eV, the mean ε₂, smoothed, has peaks of 2.3 at 6.8 eV and 7.3 at 7.6 eV.", "In hindsight, the test on AgO probably shows no error of HSE06's.", "The remaining notes are on the crystal's structure and ground state.", "Learned potentials relaxed some other structures of this formula and put them higher, and DFT didn't calculate them, so one may still be lower."]}, "run_times": {"this_property": ["HSE06 single point with band energies (12 atoms, 75 k-points, bands at 4 k-points): 19 s on 16 vCPUs (AMD EPYC).", "r²SCAN single point with independent-particle optics, 2 runs (12 atoms, 5×5×5 k-mesh): 19 s (1 k-point for the optics, 20 empty bands) and 90 s (36 empty bands) on 4 vCPUs.", "Together these used 12 vCPU-minutes."]}}